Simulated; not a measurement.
{"formula": "Hf2Nb2Ru", "space_group": "I4/mmm", "property": "orbital make-up of the electronic states", "method": {"name": "r²SCAN, with Löwdin's projections of the states", "program": "our DFT code", "known_error": "In our tests on 61 crystals, our DFT code and VASP agreed within 0.05 eV on a centre and 1 point on a share nine times in ten, but another choice of orbitals often changes a share by 10 to 60% of itself, and typically moves a centre by 0.1 eV, or by 0.3 for an early metal's d and 0.7 for a metal's p."}, "notes": ["Our DFT code projects the states on free atoms' orbitals, made orthogonal by Löwdin's method, and our own script averages over energy, so counts and shares are approximate.", "A shell's centre is the mean energy of the middle 80% of its filled states, over all its element's atoms, and its marks are the means around their 10% and 90% points. Its count includes its share of the bonds, so a formally empty shell has one too.", "Energies are from the Fermi level, and states are counted down to −12 eV, or −17 for Hf 5d and Nb 4d. A shell may have gaps between its marks, so its centre is a mean and needn't be a level. Weight in a distant band can pull a mark far out, and the centre too.", "Densities of states are of both spins, and are converged to about 5%, except beside narrow peaks and in dips. Those at the Fermi level are averaged over about 0.1 eV, so beside a steep edge they take in its tail.", "The rest of the states lies in shells that aren't named, such as most elements' outer s, or in no orbital, as between the atoms. Most metals' empty p shells aren't projected on, so their neighbours' counts and shares take in part of that weight.", "These states are calculated without spin–orbit coupling, which would split Hf 5d."], "structure": {"cell": {"a": 3.295, "c": 16.795}, "sites": [["Hf", "4e", 0, 0, 0.4054], ["Nb", "4e", 0, 0, 0.2059], ["Ru", "2a", 0, 0, 0]], "relaxed_in": "r²SCAN", "starting_structure": "a calculated one from the Alexandria database"}, "values": {"filled_shells": {"Hf 5d": {"electrons_per_atom": 2.9, "centre_eV": -2.08, "lower_mark_eV": -3.9, "upper_mark_eV": -0.4}, "Nb 4d": {"electrons_per_atom": 4.3, "centre_eV": -1.56, "lower_mark_eV": -3.3, "upper_mark_eV": -0.4}, "Ru 4d": {"electrons_per_atom": 7.4, "centre_eV": -2.5, "lower_mark_eV": -3.9, "upper_mark_eV": -1.1}}, "states_at_the_fermi_level_per_eV_per_atom": 0.97, "mean_states_per_eV_per_atom_in_ranges_from_the_fermi_level": {"−1.5 to 0 eV": 1.18, "−0.3 to 0 eV": 0.93, "0 to 0.3 eV": 0.91, "0 to 1.5 eV": 0.58}, "shares_at_the_fermi_level_percent": {"Nb 4d": 46, "Hf 5d": 32, "Ru 4d": 7, "the rest": 15}, "states_at_the_fermi_level_per_eV_per_atom_of_its_element": {"Hf 5d": 0.78, "Nb 4d": 1.11, "Ru 4d": 0.36}}, "ground_state": {"method": "r²SCAN", "program": "our DFT code", "energy_above_hull_meV_per_atom": 33, "magnetic_order": "none"}, "notes_on_the_results": {"notes": ["Within 1.5 eV of the Fermi level the density of states, per eV and atom and averaged over about 0.1 eV, is highest (1.37) at −0.80 eV. Within 1.5 eV of the Fermi level it is lowest (0.32) at +0.85 eV."]}, "run_times": {"this_property": ["Our DFT code, r²SCAN single point with density of states (5 atoms, 11×11×11 k-mesh, 20×20×20 k-mesh for the density of states): 29 s on 16 vCPUs (Intel Xeon)."]}}